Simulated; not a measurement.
{"formula": "Re5Co2P12", "space_group": "Pnnm", "property": "relaxed structure and formation energy", "method": {"name": "r²SCAN", "program": "our DFT code", "known_error": "On compounds other than oxides and halides in our tests, it missed measured formation enthalpies by 0.06 eV per atom and volumes by 1.6% on average. Its competing phases and elements may have used any of our builds. Put on one zero, their energies agreed within 0.13 meV per atom in nine of ten, but about one magnetic run in fifty ended in another state."}, "notes": ["A learned potential took the relaxation's first steps, and DFT finished it. No distortion of lower symmetry was looked for, except any that an order of spins or orbitals brings, so the crystal may be unstable against one.", "The values with spin–orbit coupling rest on a further run, with no atom moved. All the others leave it out. In our tests on six compounds, our DFT code and VASP differed by 0.01 eV per atom on average in the coupling's effect on the formation energy.", "The hull is built from a list of measured and predicted phases of these elements, in the same method. Most of those were relaxed by a learned potential and then loosely by DFT, which in a few left the potential's cell as it was.", "In our tests the cohesive energies of 22 transition metals missed by 0.4 eV per atom on average, and a compound carries its elements' errors in proportion.", "The states at the Fermi level are averaged over about 0.1 eV.", "A label such as Re1 counts that element's sites, in the structure's order.", "The formation energy is relative to hcp Re, ferromagnetic fcc Co (lower in r²SCAN than its usual form) and black P (measured enthalpies usually start from red P or else from white P, which lies higher).", "Our list of phases has no other structure of this formula, so none was compared.", "r²SCAN puts the magnetic metals Cr, Fe and Co too low in energy beside many of their compounds, so one that has been made can seem unstable, most of all where that element is among its competing phases. In our tests, the formation energies of CoSb, Co₂P, Zr₂Co, HfCo₂, FeGe, FeSi and Cr₃Si lay about 0.1 to 0.2 eV per atom above measured ones, but those of Pt's alloys with Cr or Fe (CrPt₃, FePt, FePt₃ and Fe₃Pt) lay about as far below."], "values": {"formation_energy_eV_per_atom": -0.465, "energy_above_hull_meV_per_atom": 0, "cohesive_energy_eV_per_atom": 5.09, "band_gap_eV": 0.0, "states_at_fermi_level_per_eV_per_atom": 0.24, "unenhanced_sommerfeld_coefficient_mJ_per_K2_per_mol_of_atoms": 0.57, "density_g_per_cm3": 8.75, "volume_Å3_per_atom": 14.19, "magnetic_order": "none", "formation_energy_with_spin_orbit_eV_per_atom": -0.442, "band_gap_with_spin_orbit_eV": 0.0, "states_at_fermi_level_with_spin_orbit_per_eV_per_atom": 0.25, "dimensions_of_bonding": 3, "is_polar": false, "nearest_neighbours_Å": {"Co–P": 2.14, "P–P": 2.25, "Re–P": 2.33}, "neighbours": {"Re1": "6 P (2 at 2.36 and 4 at 2.39 Å) and 2 Re at 3.07 Å [ReP₆ octahedron, angles 80 to 100°]", "Re2": "6 P at 2.38 to 2.48 Å and 4 Re (2 at 2.87 and 2 at 3.07 Å) [ReP₆ octahedron, angles 76 to 109°]", "Re3": "6 P at 2.33 to 2.55 Å, 1 Co at 2.79 Å and 4 Re (2 at 2.87 and 2 at 3.07 Å) [ReP₆ octahedron, angles 79 to 106°]", "Co": "6 P at 2.14 to 2.28 Å and 1 Re at 2.79 Å [CoP₆ octahedron, angles 79 to 97°]", "P1": "1 P at 2.25 Å, 2 Co at 2.28 Å and 2 Re at 2.41 Å", "P2 and P5": "1 P at 2.25 to 2.29 Å and 3 Re at 2.36 to 2.48 Å", "P3": "2 Co at 2.26 Å, 1 P at 2.29 Å and 1 Re at 2.47 Å", "P4": "1 Co at 2.14 Å and 3 Re (2 at 2.33 and 1 at 2.38 Å)", "P6": "1 Co at 2.24 Å, 1 P at 2.29 Å and 3 Re (2 at 2.41 and 1 at 2.55 Å)"}, "shortest_distances_of_other_pairs_Å": {"Co–Co": 3.07}, "lowest_mixture_of_other_formulas": [{"formula": "Re3P4", "space_group": "C2/m", "share_of_atoms": 0.614, "formation_energy_eV_per_atom": -0.434, "structure_is_from": "the Materials Project"}, {"formula": "CoP3", "space_group": "Im-3", "share_of_atoms": 0.281, "formation_energy_eV_per_atom": -0.511, "structure_is_from": "the Materials Project"}, {"formula": "CoP2", "space_group": "P2_1/c", "share_of_atoms": 0.105, "formation_energy_eV_per_atom": -0.519, "structure_is_from": "the Materials Project"}], "energy_above_that_mixture_meV_per_atom": 0}, "structure": {"cell": {"a": 11.861, "b": 14.83, "c": 3.066}, "sites": [["Re", "2a", 0, 0, 0], ["Re", "4g", 0.181, 0.3993, 0], ["Re", "4g", 0.4232, 0.7586, 0], ["Co", "4g", 0.3677, 0.1554, 0], ["P", "4g", 0.078, 0.7609, 0], ["P", "4g", 0.1546, 0.9, 0], ["P", "4g", 0.2121, 0.5638, 0], ["P", "4g", 0.2238, 0.2428, 0], ["P", "4g", 0.4008, 0.5954, 0], ["P", "4g", 0.4727, 0.9258, 0]], "relaxed_in": "r²SCAN", "before_relaxation": {"source": "a calculated one from the Materials Project", "space_group": "Pnnm", "cell": {"a": 11.926, "b": 14.91, "c": 3.06}, "sites": [["Re", "2a", 0, 0, 0], ["Re", "4g", 0.1822, 0.3992, 0], ["Re", "4g", 0.4228, 0.7579, 0], ["Co", "4g", 0.369, 0.1545, 0], ["P", "4g", 0.0772, 0.7619, 0], ["P", "4g", 0.1542, 0.9005, 0], ["P", "4g", 0.2116, 0.5629, 0], ["P", "4g", 0.2255, 0.2422, 0], ["P", "4g", 0.3998, 0.5955, 0], ["P", "4g", 0.472, 0.9263, 0]]}}, "notes_on_the_results": {"notes": ["Through its 6 P, Re1 shares edges with 2 Re, and corners with 8 Re (Re–P–Re 122 to 128°). Through its 6 P, Re2 shares edges with 4 Re, and corners with 2 Re (Re–P–Re 128°) and 5 Co. Through its 6 P, Re3 shares a face with 1 Co, edges with 4 Re, and corners with 2 Re (Re–P–Re 122°) and 4 Co. Through its 6 P, Co shares a face with 1 Re, edges with 2 Co, and corners with 9 Re.", "The relaxed crystal is itself among the listed phases, one from the Materials Project, and the Materials Project or the COD lists a sample in its space group.", "No lower state came from starting with parallel or opposed spins."]}, "run_times": {"relaxation_and_ground_state": ["The learned potential PET-OMat, first guess at the structure, which DFT may not use (38 atoms): 11 s on 4 vCPUs (Intel Xeon).", "Our DFT code, r²SCAN single point (38 atoms, 16 k-points, spin-polarised): 64 s on 4 vCPUs (Intel Xeon).", "Our DFT code, r²SCAN single point, 10 runs: from 12 s (38 atoms, 72 k-points, light settings) to 2.5 min (76 atoms, 36 k-points, spin-polarised, light settings) on 16 vCPUs, summing to 6.8 min.", "Our DFT code, r²SCAN relaxation (38 atoms, 84 k-points, 6 steps): 35 s on 16 vCPUs (AMD EPYC).", "Our DFT code, r²SCAN single point with band energies (38 atoms, 96 k-points, bands at 104 k-points): 45 s on 16 vCPUs (AMD EPYC).", "Our DFT code, r²SCAN single point with density of states (38 atoms, 40 k-points, 320-point k-mesh for the density of states): 30 s on 16 vCPUs (AMD EPYC).", "Our DFT code, r²SCAN+SOC single point with density of states (38 atoms, 40 k-points, 320-point k-mesh for the density of states): 4.0 min on 16 vCPUs (Intel Xeon).", "Together these used 3.5 vCPU-hours."]}}